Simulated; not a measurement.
{"formula": "CsNa2Sb", "space_group": "Pmmn", "property": "effective masses", "method": {"name": "r²SCAN+rVV10 without spin–orbit coupling or phonons, as the bare bands' conductivity masses, averaged over each edge's carriers at 300 K", "program": "Our DFT code and BoltzTraP2 26.3.1", "known_error": "In our tests against HSE06 with spin–orbit coupling, r²SCAN's mean masses were 8% off for the electrons of 12 semiconductors and 13% off for the holes of nine, which were mostly too light."}, "notes": ["A carrier's mass is the harmonic mean over directions.", "The distance to the next band is the least at one k-point, among the states within 0.1 eV of the edge.", "Spin–orbit coupling on its heavy atoms can change the masses markedly.", "Coordinates of k are in the reciprocal axes of the conventional cell.", "The remaining notes are on the crystal's structure and ground state.", "Without spin–orbit coupling, a narrow gap in r²SCAN+rVV10 of a compound of Sb, Te, Hg or Tl can be too wide as well as too narrow."], "structure": {"origin_choice": 2, "cell": {"a": 5.37, "b": 7.629, "c": 7.425}, "sites": [["Cs", "2a", 0.25, 0.25, 0.0953], ["Na", "4e", 0.25, 0.0395, 0.6104], ["Sb", "2b", 0.25, 0.75, 0.3079]], "relaxed_in": "r²SCAN+rVV10", "starting_structure": "a calculated one, made by putting other elements into a structure from the Materials Project or the Crystallography Open Database and relaxing it with the learned potential PET-OMat"}, "values": {"electron_mass_mₑ": 0.17, "electron_masses_by_direction_mₑ": {"along c": 0.15, "along a": 0.18, "along b": 0.2}, "electron_density_of_states_mass_mₑ": 0.16, "effective_density_of_conduction_states_at_300_K_per_cm3": 1.7e+18, "conduction_bottom_at": "Γ", "distance_to_the_next_conduction_band_eV": 0.5, "hole_mass_mₑ": 0.98, "hole_masses_by_direction_mₑ": {"along a": 0.39, "along b": 2.1, "along c": 37}, "hole_density_of_states_mass_mₑ": 2.7, "effective_density_of_valence_states_at_300_K_per_cm3": 1.1e+20, "valence_top_at": "zone-boundary point k = (0, 0, 0.5)", "distance_to_the_next_valence_band_eV": 0.07}, "ground_state": {"method": "r²SCAN+rVV10", "program": "our DFT code", "energy_above_hull_meV_per_atom": 5, "magnetic_order": "none"}, "notes_on_the_results": {"notes": ["The remaining notes are on the crystal's structure and ground state.", "An estimate puts this formula's other structure higher. It rests on a stored DFT result in VASP's r²SCAN+rVV10, shifted by a fit to the scale of our DFT code's r²SCAN+rVV10. Only the shift depends on a structure that a learned potential relaxed."]}, "run_times": {"this_property": ["Our DFT code, r²SCAN+rVV10 single point with band energies, 2 runs (8 atoms, 72 k-points): 6 s (bands at 1 k-point) and 9 s (bands at 39 k-points) on 4 vCPUs (AMD EPYC).", "Our DFT code, r²SCAN+rVV10 single point with band energies, 5 runs (8 atoms, 72 k-points): from 8 s (bands at 249 k-points) to 20 s (bands at 320 k-points) on 16 vCPUs, summing to 61 s.", "BoltzTraP2, band interpolation and Boltzmann transport (8 atoms, 5 bands, 723 irreducible k-points): 12 s on 4 vCPUs (Intel Xeon).", "Together these used 18 vCPU-minutes."]}}